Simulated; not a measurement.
{"formula": "AuSb2Se", "space_group": "C2/m", "property": "optical response and colour of a metal", "method": {"name": "r²SCAN", "program": "dft", "known_error": "In our tests on 21 metals, its reflectance near 633 nm missed the measured one by 4 percentage points in the median, but by 19 to 28 in copper, TiN and AuAl₂, and in an earlier test by 38 in VN."}, "notes": ["The spectrum is that of independent particles, without local fields or spin–orbit coupling. The free electrons' damping isn't calculated, but taken as 0.1 eV. The transitions between bands are smeared by 0.1 eV, and their lifetimes, which would smooth peaks and dips, are left out.", "A reflectance is a flat surface's at normal incidence, and the colour is that of its mirror reflection in daylight. They and ε are means over polarisations. The film is free-standing and has that mean ε, and the sunlight is AM1.5G. The sphere is far smaller than the wavelength, and a value for a range is a mean over photon energy. The dip is the lowest clear local minimum from 390 to 750 nm, and its place is only rough.", "r²SCAN puts the filled d bands of Au too high, so any transitions from them begin too low, in a true metal by some tenths of an eV.", "The lowest plasmon is taken as the first energy at which ε₁ rises through zero with an ε₂ under 2, or under 5 if that zero is sharp. The strongest peak of energy loss can lie far higher. Over 8 eV ε₁ often grazes zero, so the plasmon can be many eV wide, and another zero could have counted. Its energy hasn't been tested against measurement."], "values": {"unscreened_plasma_energy_of_free_electrons_eV": 8.41, "least_unscreened_plasma_energy_over_polarisations_eV": 8.33, "polarisation_of_plasmon_and_onset": "none, as they are those of the mean ε", "lowest_plasmon_eV": 16.18, "interband_onset_eV": null, "reflectance_percent": {"450 nm": 78, "550 nm": 85, "633 nm": 87, "650 nm": 87}, "permittivity_at_633_nm": {"ε1": -32, "ε2": 14}, "dip_in_reflectance": {"wavelength_nm": 470, "reflectance_percent": 76}, "interband_ε2": {"0.5 eV": 96, "0.75 eV": 90, "1 eV": 61, "1.25 eV": 39, "1.5 eV": 29, "2 eV": 12, "3 eV": 7.1, "5 eV": 3.2}, "plasmonic_quality_−ε1/ε2_at_633_nm": 2.2, "colour_CIELAB": {"L*": 94, "a*": 0, "b*": 5, "C*": 5}, "sunlight_absorbed_by_an_opaque_piece_percent": 15, "daylight_through_a_10_nm_film_percent": 21, "width_of_hyperbolic_range_eV": 0.0, "absorption_of_a_small_sphere_in_water_um2_per_um3": {"400 to 700 nm": 8.5, "700 to 1350 nm": 1.4}, "mean_interband_ε2_from_800_to_2500_nm": 60}, "structure": {"cell": {"a": 6.962, "b": 4, "c": 7.36, "beta": 107.78}, "sites": [["Au", "2a", 0, 0, 0], ["Sb", "4i", 0.2593, 0, 0.7737], ["Se", "2d", 0, 0.5, 0.5]], "relaxed_in": "r²SCAN", "starting_structure": "a calculated one from the Alexandria database"}, "ground_state": {"method": "r²SCAN", "program": "dft", "energy_above_hull_meV_per_atom": 110, "magnetic_order": "none"}, "notes_on_the_results": {"notes": ["The free electrons' plasma energy is 8.41 eV (8.5 at 3° from c, 8.4 nearly perpendicular to the bc plane and 8.3 along b). With the transitions between bands, the lowest plasmon lies at 16.18 eV, where the mean ε₁ rises through zero and ε₂, with the free electrons' part, is 0.68.", "The mean ε₂ of the transitions between bands is already over 1 at 0.3 eV, the lowest energy that is looked at, so no onset is given. A clear window, in which it stays under 1 just above the plasmon, is looked for only where the plasmon lies under 5 eV.", "At 633 nm, depending on the polarisation, the reflectance runs from 86 to 88%, a contrast of 3 points by the unrounded values.", "The absorption of a small sphere of it in water has no strong, clear peak between 0.5 and 5 eV, but rises to 158 μm² per μm³ by 5 eV. The sphere's plasmon needs ε₁ near −3.5 and a small ε₂.", "From 6.72 eV to 6.80 eV, ε₁ is negative for one polarisation and positive for another. But to count as hyperbolic it has to be larger in size than ε₂ in both, and no such range is 0.05 eV wide. Within that stretch it comes nearest at 6.76 eV, where ε is −1.4 + 2.6i perpendicular to the ab plane and 0.03 + 3.5i along b.", "The remaining notes are on the crystal's structure and ground state.", "The crystal's structure is within 0.1 Å of space group R-3m."]}, "run_times": {"this_property": ["r²SCAN single point with independent-particle optics (4 atoms, 576 k-points, 62 bands, k·p interpolation between the k-points): 2.7 min on 4 vCPUs (Intel Xeon)."]}}